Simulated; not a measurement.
{"formula": "RbCuPdF5", "space_group": "Imma", "property": "surface energy and work function", "of": {"face": "(1 0 1)", "terminations": ["2 F, with Rb at 0.29 Å beneath it as cut", "2 F, with F at 0.37 Å beneath it as cut"]}, "method": {"name": "r²SCAN on a slab", "program": "dft", "known_error": "In our r²SCAN tests on four faces of Fe and Ni, work functions were 0.25 to 1.0 eV too low, and Fe's mean surface energy matched measurement; other magnets' are untested."}, "notes": ["The slab was started in the crystal's magnetic order, and no other was tried at the face.", "The surface stress is rough: in our test on one face of a metal, it went from 0.8 to 1.9 N/m with the mesh and the thickness.", "The moments are sizes, for each element's outermost atoms, however deep those lie. Each is within a sphere whose radius is about 0.4 of its atom's shortest bond, so a change in that bond at the face changes the value by that alone.", "The cut breaks 13.2 Rb–F (2.79 to 3.16 Å) and 4.4 Cu–F (2.07 Å) bonds per nm², for the two new faces together.", "The slab's two sides differ, so its energy and stress are their means, and any pair of numbers is in the order of the terminations.", "The slab is bare and stoichiometric. A learned potential (PET-OMat) chose its cut and starting positions, from which r²SCAN relaxed it, with its middle held. A reconstruction may have been missed, and no other thickness was tried.", "The remaining notes are on the crystal's structure and ground state.", "r²SCAN can choose the wrong magnetic order, or give one to a crystal that really has none."], "caution": "Some of these results are doubtful; see the notes after them.", "values": {"mean_surface_energy_J_per_m2": 0.26, "work_function_eV": null, "mean_tensile_surface_stress_averaged_over_directions_N_per_m": 0.6, "outer_atoms_move_out_from_slab_middle_A": [{"F": -0.09}, {"F": -0.08}], "moment_within_spheres_of_topmost_atoms_μB": [{"Cu": 0.74}, {"Cu": 0.72}], "their_moment_within_spheres_in_the_crystal_μB": [{"Cu": 0.75}, {"Cu": 0.75}]}, "structure": {"cell": {"a": 6.301, "b": 7.245, "c": 10.88}, "sites": [["Rb", "4e", 0, 0.25, 0.5807], ["Cu", "4a", 0, 0, 0], ["Pd", "4c", 0.25, 0.25, 0.25], ["F", "4e", 0, 0.25, 0.9446], ["F", "16j", 0.2444, 0.0584, 0.1208]], "relaxed_in": "r²SCAN", "starting_structure": "a calculated one from the Materials Cloud three-dimensional crystals database, as copied in the data set Massive Atomic Diversity", "slab": {"atoms": 32, "thickness_A": 10.9, "surface_cell": {"a": 7.26, "b": 7.26, "gamma": 120.1}}}, "ground_state": {"method": "r²SCAN", "program": "dft", "energy_above_hull_meV_per_atom": 16, "magnetic_order": "antiferromagnetic"}, "notes_on_the_results": {"notes": ["The crystal has next to no gap, but the slab has one of 0.28 eV, and its Fermi level is taken at the middle of that. So its levels are unreliable, and aren't given as values.", "Relaxing moves Rb atoms by up to 1.1 Å, so the values are of a face that has rearranged, and may no longer end as it was cut.", "The atoms of so soft a crystal can stay where the learned potential left them, with forces under the limit, so the outer atoms' moves are unsure.", "The remaining notes are on the crystal's structure and ground state.", "Without a U, the gap in r²SCAN of a compound with moments on an open d shell can be several times too narrow."]}, "run_times": {"this_property": ["The learned potential PET-OMat, first guess at the structure, which DFT may not use (32 atoms): 11 s on 4 vCPUs (Intel Xeon).", "The learned potential PET-OMat, screening and relaxations of candidate slabs, 4 runs: from 99 s (at most 96 atoms, 1 face) to 7.3 min (at most 96 atoms, 9 faces) on 16 vCPUs (AMD EPYC), summing to 17 min.", "r²SCAN relaxation in a fixed cell, 4 runs (spin-polarised, cell with vacuum): from 2.9 min (32 atoms, 25 k-points, 5 steps) to 20 min (96 atoms, 15 k-points, 6 steps) on 16 vCPUs (Intel Xeon), summing to 51 min.", "r²SCAN single point, 7 runs (spin-polarised): from 97 s (32 atoms, 384 k-points) to 29 min (96 atoms, 32 k-points, cell with vacuum) on 16 vCPUs, summing to 80 min.", "r²SCAN single point with band energies, 3 runs (spin-polarised, cell with vacuum): from 4.0 min (32 atoms, 64 k-points, bands at 20 k-points) to 40 min (96 atoms, 32 k-points, bands at 17 k-points) on 16 vCPUs (Intel Xeon), summing to 68 min.", "Together these used 58 vCPU-hours.", "These runs were for 4 cuts of its faces together."]}}